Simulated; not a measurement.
{"formula": "Ag3RuO3F3", "space_group": "R3", "property": "Mössbauer parameters", "of": {"nucleus": "99Ru"}, "method": {"name": "r²SCAN", "program": "dft", "known_error": "In our tests its isomer shifts missed 11 measured ones by 0.06 mm/s on average, of a range of 1.9."}, "notes": ["The parameters are for atoms at rest. Velocities are for the γ ray of 89.4 keV. The coupling is eQVzz, for the excited level's tabulated quadrupole moment Q of +231 mb (Stone, IAEA, INDC(NDS)-0833, 2021).", "The hyperfine field rests on the calculated magnetic order, leaves out its orbital and dipolar parts, which can be as large, and isn't given as a value. In our tests on two oxides, with parallel spins, it was 0.9 and 2.9 times the measured one.", "The isomer shift is against Ru metal, from the density at the nucleus by a straight line that is fitted to the measured shifts of 11 sites. Four of those are complex ions, which we calculated in salts of our own choice. We haven't compared this nucleus's calculated couplings with measured ones.", "The gradients are those of the magnetic state, whose order, uneven filling of the orbitals or slight distortion can give a site a gradient or an asymmetry that the structure's symmetry forbids.", "The gradient at Ru depends on how its open d shell is filled, which spin–orbit coupling, left out here, can change. In our tests on four salts of Fe with nearly degenerate d orbitals, the splittings were mostly 1.6 to 3 times too large.", "The remaining notes are on the crystal's structure and ground state.", "Without a U, r²SCAN can turn an insulating oxide or halide with moments into a metal.", "r²SCAN can give a metal moments that are too large, or that the real one lacks, and can choose the wrong order."], "caution": "The crystal's structure or ground state is in some doubt; see the notes after the results.", "values": {"sites": {"Ru": {"isomer_shift_mm_per_s": 0.12, "quadrupole_coupling_mm_per_s": -0.38, "Vzz_1e21_V_per_m2": -4.89, "asymmetry": 0, "Vzz_axis": "along c", "contact_hyperfine_field_T": null}}}, "structure": {"cell": {"a": 5.857, "c": 13.473}, "sites": [["Ag", "3a", 0, 0, 0], ["Ag", "3a", 0, 0, 0.2274], ["Ag", "3a", 0, 0, 0.5001], ["Ru", "3a", 0, 0, 0.7648], ["O", "9b", 0.0203, 0.2797, 0.8286], ["F", "9b", 0.086, 0.7075, 0.3338]], "relaxed_in": "r²SCAN", "starting_structure": "a calculated one from the Open Quantum Materials Database"}, "ground_state": {"method": "r²SCAN", "program": "dft", "energy_above_hull_meV_per_atom": 17, "magnetic_order": "ferromagnetic"}, "notes_on_the_results": {"notes": ["At Ru the calculation gives a contact hyperfine field of −29.3 T, counted as positive along the crystal's net spin moment.", "By Löwdin's projections, Ru's d orbitals hold 5.93 electrons, and dxy + dx²−y² − (dxz + dyz)/2 − dz² is −0.13, with z along the axis of Vzz. These counts move charge from anions to cations, so they compare only between sites with like neighbours, and to about 0.03 electron. A positive imbalance makes Vzz more positive, but uneven p orbitals, which aren't counted, often outweigh it.", "The remaining notes are on the crystal's structure and ground state.", "The Ru ions lie on a symmetry axis and, by a rough count from the net moment, may have their d level partly filled. Uniform strains that split it led to no clearly lower state, but no run started from a Jahn–Teller distortion that alternates from ion to ion. So r²SCAN could have missed a gap that needs such a distortion, or an order of the orbitals or charges.", "The ground state leaves out spin–orbit coupling, which is strong on Ru, and can change or remove the moments, and with them the order and any gap."]}, "run_times": {"this_property": ["r²SCAN single point with electric field gradients, 2 runs (10 atoms, spin-polarised): 74 s (12×12×12 k-mesh) and 2.4 min (15×15×15 k-mesh) on 16 vCPUs (AMD EPYC).", "r²SCAN single point (10 atoms, 784 k-points, spin-polarised): 45 s on 16 vCPUs (AMD EPYC).", "Together these used 71 vCPU-minutes."]}}